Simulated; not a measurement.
{"series": "Guests put into the same voids of amorphous Zr₄₁Si₁₁N₄₈, in which only the guest changes", "guest": "Sb", "host": "amorphous Zr₄₁Si₁₁N₄₈", "what": "One extra Sb atom, put in turn into each cell's roomiest void and the roomiest that lies 4.5 Å or more from that, and the lowest way that was found out of the place in which it comes to rest. That can be the site of a host atom, which it has pushed away. These are single hops, often uphill or with neighbours moving too, and not a path across the film.", "method": "Plane-wave PAW DFT in our DFT code, in neutral cells at the host's own lattice, with a Gaussian smearing of 0.1 eV and no vibrational terms. r²SCAN relaxed the atoms to about 0.025 eV/Å, and ran climbing-image elastic bands to 0.06, at the one k-point (¼, ¼, ¼) and without the program's default test that a top has only one unstable direction. Its energies are single points with a search for lower electronic states, on a shifted 2×2×2 mesh, with a smooth cutoff centred on 510 eV, and are extrapolated to no smearing. PBEsol and RPBE have the same structures, scaled to the host's volume in that functional, with no relaxation or search of their own, so a very low barrier can come out negative. They start from r²SCAN's state, or for a foreign guest from V to Ni afresh, with a moment on it.", "search": "The learned potential PET-MAD-S 1.6 let the guest fall, up to six times, to any lower state that it found within 2 Å or behind a barrier under 0.3 eV. It then pulled it in up to 16 directions until it rested in a well 2 Å or more away, and relaxed up to six of those paths. r²SCAN ran up to four of the lowest. From r²SCAN's start, another learned potential then made bands to up to 32 points around the guest, and r²SCAN ran up to three of the lowest. Where r²SCAN met a lower start, both searches proposed again from there, for up to six rounds in all. r²SCAN's lowest band from the last start that moves the guest 1.8 Å or more is given, with any that ends in a well preferred.", "definitions": "The solution energy is the cell's with the guest, less the host's and that of an atom of the guest's element. Where the host relaxed to a lower state once the guest was taken out, that state is the reference (host_settled_by_eV). The barrier is the path's top over its start, and the top over the element is the sum of those two. Any settling of the glass along the path counts in its top and end. Where the guest's resting place includes the chief moves of a still lower state, which the same cell reached once a guest was taken out in another run, that one is the reference (host_settled_in_another_run_by_eV). An element's reference is its crystal, relaxed in each functional: rhombohedral Sb. A rate is (kT/h) exp(−barrier/kT), with that prefactor assumed, for a guest that is already at the start. It ignores the hop back, and so is no rate of diffusion. Neighbours lie within 0.45 Å of the sum of the two covalent radii. Charges and volumes are Bader's, and are null where the program warned of unstable basins at or beside the guest, and for Be, whose charges proved erratic. Moments are Hirshfeld's, and in a host that is otherwise no magnet a small one on the cell alone may be an artefact. atoms_near lists those within 3.6 Å of the guest, by their x, y and z from it in Å. band is at the one k-point, and gives each image's distance of the guest from its start in Å, and its energy in eV. Of the other bands, an unfinished one was usually stopped as too high, so its top is no saddle, and one to no well ends under 0.05 eV below its top. band's_warnings are the program's own codes. estimated_change_at_a_relaxed_volume_eV comes from the pressures and the bulk modulus, and isn't included in any value.", "lab_check": "This missed its check. It rests on three loose measurements of Cu's activation energy, with a mark of 25% on average. The last probably includes the energy of solution, and our mean top over the element is 58% under it. We found no value that we could use for amorphous Ta–N, Ta–Si–N, Ti–Si–N, W–N or a carbide. In 32 scored cases in metallic glasses the same barrier was on average 53% off, and too low in all. So these single hops' barriers and rates shouldn't be taken for those of long-range diffusion. No solution energy was checked.", "known_errors": "Sites differ, so in nitrides and carbides a case's mean solution energy has a standard error of about 0.24 eV (34% of its typical size), and its mean barrier one of 0.23 eV (18%). In other hosts those are 0.16 eV (26%) and 0.18 eV (16%). A missed path leaves a barrier too high, and a missed site leaves a solution energy too high and usually its barrier too low. A settling of the glass that no run exposed counts as binding, and leaves a solution energy too low. The later rounds of the search lowered the first round's top by over 0.1 eV in 161 of 791 voids. In 5% of hops the motion across the top is chiefly the host's, so the barrier of the guest's own step may differ. In 15 cases, a search twice as hard from another seed moved 90 solution energies by a mean of 0.24 eV (31% of their mean size): 22 down and 14 up by over 0.1 eV, and at worst by 2.0. It moved 88 barriers by a mean of 0.29 eV (22% of their mean size): 22 down and 24 up by over 0.1 eV, and at worst by 2.5. It moved those 15 cases' mean barriers by a mean of 0.16 eV (12% of their mean size). Going from the one k-point to the mesh moved 1309 barriers of voids and vacancies by a mean of 0.05 eV (5% of their mean size), and a 3×3×3 mesh then moved 16 voids' barriers by a mean of 0.02 eV (1% of their mean size). VASP's r²SCAN, on the same structures, differed from 23 barriers by a mean of 0.005 eV (0.5% of their mean size). The test of a top's order left 13 voids' barriers unchanged, 12 of them in metallic glasses. Three more, in trial cells of nitrides, gave no comparison, as the repeat found a lower start. No larger cell was tried.", "the_host": {"cells": "3 periodic cells with no surface, chosen from four or five for a low energy and no strong Bragg peak, though so small a cell can be partly ordered or demixed. Learned potentials quenched them from the melt (NEP89, under 1 GPa, at about 100 and 500 K/ps; PET-MAD-S 1.6 at about 200 K/ps), with springs to keep hot anions from pairing. The learned PET-MAD-S 1.6 annealed each briefly and kept whichever of 430 or more local disturbances, swaps of unlike atoms among them, lowered it, and r²SCAN relaxed it to about zero stress. Such a glass can still settle further, and a deposited film can be more porous, less pure or crystalline.", "atoms_in_a_cell": {"N": 54, "Si": 12, "Zr": 46}, "in_r²SCAN_without_spin": {"density_g_cm3": 5.44, "one_cell's_rough_bulk_modulus_GPa": 140, "states_at_the_Fermi_level_per_eV_and_atom": 0.15}}, "over_the_voids": {"solution_energy_eV": {"count": 6, "mean": {"r²SCAN": 0.78, "PBEsol": 0.49, "RPBE": 1.0}, "r²SCAN's_range": [-0.4, 1.76], "r²SCAN's_standard_error": 0.33, "methods'_agreement_beyond_0.05_eV": {"on_each_member's_sign": {"agree": 5, "disagree": 0, "too_close_to_tell": 1}, "on_each_pair's_order": {"agree": 14, "disagree": 0, "too_close_to_tell": 1}}}, "barrier_eV": {"count": 6, "mean": {"r²SCAN": 1.36, "PBEsol": 1.32, "RPBE": 1.19}, "r²SCAN's_range": [0.67, 2.61], "r²SCAN's_standard_error": 0.29, "methods'_agreement_beyond_0.05_eV": {"on_each_member's_sign": {"agree": 6, "disagree": 0}, "on_each_pair's_order": {"agree": 13, "disagree": 1, "too_close_to_tell": 1}}}, "top_over_the_element_eV": {"count": 6, "mean": {"PBEsol": 1.81, "RPBE": 2.19}, "r²SCAN's_range": [1.7, 2.77], "r²SCAN's_standard_error": 0.16, "methods'_agreement_beyond_0.05_eV": {"on_each_member's_sign": {"agree": 6, "disagree": 0}, "on_each_pair's_order": {"agree": 10, "disagree": 3, "too_close_to_tell": 2}}}}, "voids": [{"cell": 1, "took_the_site_of_a_host_atom": "Si", "solution_energy_eV": {"r²SCAN": 1.62, "PBEsol": 1.18, "RPBE": 1.76}, "barrier_eV": {"r²SCAN": 0.67, "PBEsol": 0.6, "RPBE": 0.51}, "top_over_the_element_eV": {"r²SCAN": 2.29, "PBEsol": 1.78, "RPBE": 2.27}, "end_over_start_eV": {"r²SCAN": 0.31, "PBEsol": 0.32, "RPBE": 0.24}, "log10_of_the_hop's_rate_per_s": {"100 °C": {"r²SCAN": 3.9, "PBEsol": 4.8, "RPBE": 6.0, "spread": 2.1}, "400 °C": {"r²SCAN": 8.2, "PBEsol": 8.7, "RPBE": 9.3, "spread": 1.1}}, "in_r²SCAN": {"start's_distance_from_the_void_Å": 3.3, "at_the_start": {"neighbours": {"Si": {"count": 2, "shortest_Å": 2.65, "mean_Å": 2.7}, "Zr": {"count": 7, "shortest_Å": 2.72, "mean_Å": 2.99}}, "charge_e": -1.18, "volume_Å³": 28.4, "moment_μB": 0.0}, "host_atoms_displaced_over_1_Å_at_the_start": {"Si": 1}, "rise_in_the_cell's_pressure_on_insertion_GPa": 1.26, "estimated_change_at_a_relaxed_volume_eV": {"solution_energy": -0.06, "barrier": -0.01}, "at_the_top": {"neighbours": {"Si": {"count": 2, "shortest_Å": 2.69, "mean_Å": 2.73}, "Zr": {"count": 6, "shortest_Å": 2.76, "mean_Å": 3.09}}, "charge_e": -0.92, "volume_Å³": 29.5, "moment_μB": 0.0}, "moving_most_across_the_top": "Si, 2.7 Å from the guest", "at_the_end": {"neighbours": {"Si": {"count": 1, "shortest_Å": 2.61, "mean_Å": 2.61}, "Zr": {"count": 6, "shortest_Å": 2.79, "mean_Å": 2.99}}, "charge_e": -0.78, "volume_Å³": 27.4, "moment_μB": 0.0}, "jump_Å": 2.12, "neighbours_left_behind": 4, "other_atoms_that_moved_over_1_Å": ["Si 1.6"], "band": [[0.0, 0.0], [0.1, 0.06], [0.2, 0.2], [0.6, 0.5], [1.1, 0.63], [1.3, 0.71], [1.5, 0.69], [1.7, 0.63], [1.9, 0.55], [2.0, 0.42], [2.1, 0.34]], "other_bands'_tops_eV": ["0.71", "0.86", "2.80 (unfinished)", "2.97 (unfinished)", "3.08 (unfinished)"], "moved_with_spin": false, "rise_in_the_cell's_pressure_from_start_to_top_GPa": 0.13}}, {"cell": 1, "solution_energy_eV": {"r²SCAN": 1.76, "PBEsol": 1.46, "RPBE": 1.99}, "barrier_eV": {"r²SCAN": 1.01, "PBEsol": 0.63, "RPBE": 0.88}, "top_over_the_element_eV": {"r²SCAN": 2.77, "PBEsol": 2.09, "RPBE": 2.87}, "end_over_start_eV": {"r²SCAN": 0.37, "PBEsol": 0.62, "RPBE": 0.17}, "log10_of_the_hop's_rate_per_s": {"100 °C": {"r²SCAN": -0.8, "PBEsol": 4.4, "RPBE": 1.0, "spread": 5.2}, "400 °C": {"r²SCAN": 5.6, "PBEsol": 8.4, "RPBE": 6.6, "spread": 2.8}}, "in_r²SCAN": {"start's_distance_from_the_void_Å": 0.3, "at_the_start": {"neighbours": {"Zr": {"count": 7, "shortest_Å": 2.78, "mean_Å": 2.94}}, "charge_e": -1.11, "volume_Å³": 26.7, "moment_μB": 0.0, "atoms_near": "Zr 0.15 0.53 2.72; Zr 1.20 0.26 -2.53; Zr -2.11 0.07 -1.86; N -2.09 -1.91 -0.65; Zr 1.76 -2.23 0.64; N -2.46 1.65 -0.07; N 1.45 1.93 1.73; Zr -2.72 -0.56 1.09; Zr 1.31 2.66 -0.52; N 1.82 -0.86 2.26; Si -0.82 -2.42 -1.82; N 2.85 0.90 -1.06; N -0.55 -1.12 -2.94; Zr 2.99 0.59 1.10; N -0.33 2.11 -2.49; N 0.33 -3.36 -0.92; N -2.03 0.53 2.88"}, "host_atoms_displaced_over_1_Å_at_the_start": {}, "rise_in_the_cell's_pressure_on_insertion_GPa": 1.21, "estimated_change_at_a_relaxed_volume_eV": {"solution_energy": -0.05, "barrier": 0.04}, "at_the_top": {"neighbours": {"N": {"count": 2, "shortest_Å": 2.18, "mean_Å": 2.35}, "Si": {"count": 1, "shortest_Å": 2.87, "mean_Å": 2.87}, "Zr": {"count": 5, "shortest_Å": 2.68, "mean_Å": 3.03}}, "charge_e": -0.2, "volume_Å³": 26.4, "moment_μB": 0.0}, "moving_most_across_the_top": "the guest", "at_the_end": {"neighbours": {"Si": {"count": 1, "shortest_Å": 2.42, "mean_Å": 2.42}, "Zr": {"count": 8, "shortest_Å": 2.81, "mean_Å": 3.24}}, "charge_e": -1.09, "volume_Å³": 31.4, "moment_μB": 0.0}, "jump_Å": 3.4, "neighbours_left_behind": 4, "other_atoms_that_moved_over_1_Å": ["Si 1.4", "Zr 1.4"], "band": [[0.0, 0.0], [0.3, 0.09], [0.4, 0.17], [0.6, 0.75], [1.2, 0.93], [1.8, 1.03], [2.5, 0.83], [2.9, 0.78], [3.3, 0.62], [3.3, 0.57], [3.4, 0.37]], "other_bands'_tops_eV": ["1.03", "1.10", "1.10", "2.13 (unfinished)"], "moved_with_spin": false, "rise_in_the_cell's_pressure_from_start_to_top_GPa": -0.71}}, {"cell": 2, "took_the_site_of_a_host_atom": "Si", "solution_energy_eV": {"r²SCAN": 0.42, "PBEsol": 0.01, "RPBE": 0.56}, "barrier_eV": {"r²SCAN": 1.3, "PBEsol": 1.39, "RPBE": 1.24}, "top_over_the_element_eV": {"r²SCAN": 1.72, "PBEsol": 1.4, "RPBE": 1.8}, "end_over_start_eV": {"r²SCAN": 1.01, "PBEsol": 1.2, "RPBE": 0.98}, "log10_of_the_hop's_rate_per_s": {"100 °C": {"r²SCAN": -4.7, "PBEsol": -5.9, "RPBE": -3.8, "spread": 2.1}, "400 °C": {"r²SCAN": 3.4, "PBEsol": 2.7, "RPBE": 3.9, "spread": 1.2}}, "in_r²SCAN": {"start's_distance_from_the_void_Å": 1.8, "at_the_start": {"neighbours": {"Si": {"count": 1, "shortest_Å": 2.64, "mean_Å": 2.64}, "Zr": {"count": 5, "shortest_Å": 2.99, "mean_Å": 3.12}}, "charge_e": -0.85, "volume_Å³": 32.2, "moment_μB": 0.0, "atoms_near": "Si 2.36 -0.19 1.17; Zr 0.84 1.45 -2.48; Zr 1.71 2.39 0.79; Zr -0.99 -1.45 -2.61; Zr 2.08 -2.32 -0.60; Si 2.95 0.40 -1.10; N -2.25 -1.96 -1.13; Zr -0.90 -3.11 0.18; N -0.65 -2.32 2.25; Si 0.83 -1.63 2.89; N -2.82 -0.26 2.02; Si -0.50 3.38 -0.71; N 0.52 -0.06 3.53"}, "host_atoms_displaced_over_1_Å_at_the_start": {"N": 1, "Si": 2}, "rise_in_the_cell's_pressure_on_insertion_GPa": 0.91, "estimated_change_at_a_relaxed_volume_eV": {"solution_energy": -0.03, "barrier": -0.05}, "at_the_top": {"neighbours": {"Si": {"count": 2, "shortest_Å": 2.49, "mean_Å": 2.59}, "Zr": {"count": 5, "shortest_Å": 3.01, "mean_Å": 3.17}}, "charge_e": -0.72, "volume_Å³": 28.9, "moment_μB": 0.0, "atoms_near": "Si 2.01 -1.47 -0.03; Si 0.62 2.42 -1.01; N -2.52 -0.11 -1.64; Zr 2.69 1.24 0.53; N -1.90 -1.44 1.85; Zr -2.68 1.58 -0.42; Zr -0.55 -0.33 3.13; Zr 1.83 0.31 -2.61; Zr -2.66 -1.95 -0.29; N -0.75 1.77 2.83; N -1.17 -3.08 -1.32"}, "moving_most_across_the_top": "Si, 2.5 Å from the guest", "at_the_end": {"neighbours": {"Si": {"count": 2, "shortest_Å": 2.47, "mean_Å": 2.59}, "Zr": {"count": 6, "shortest_Å": 2.92, "mean_Å": 3.2}}, "charge_e": -0.69, "volume_Å³": 28.5, "moment_μB": 0.0, "cell's_moment_μB": 0.2}, "jump_Å": 2.02, "neighbours_left_behind": 3, "other_atoms_that_moved_over_1_Å": ["Si 2.4", "N 1.0"], "band": [[0.0, 0.0], [0.5, 0.33], [1.2, 1.08], [1.5, 1.32], [1.7, 1.19], [1.7, 1.12], [2.0, 1.04], [2.0, 1.03]], "other_bands'_tops_eV": ["1.32", "1.94 (unfinished)", "1.94 (unfinished)", "2.00 (unfinished)"], "moved_with_spin": false, "rise_in_the_cell's_pressure_from_start_to_top_GPa": 0.56}}, {"cell": 2, "solution_energy_eV": {"r²SCAN": 0.79, "PBEsol": 0.6, "RPBE": 1.06}, "barrier_eV": {"r²SCAN": 0.91, "PBEsol": 0.84, "RPBE": 0.81}, "top_over_the_element_eV": {"r²SCAN": 1.7, "PBEsol": 1.44, "RPBE": 1.87}, "end_over_start_eV": {"r²SCAN": -0.34, "PBEsol": -0.06, "RPBE": -0.24}, "log10_of_the_hop's_rate_per_s": {"100 °C": {"r²SCAN": 0.6, "PBEsol": 1.5, "RPBE": 2.0, "spread": 1.4}, "400 °C": {"r²SCAN": 6.3, "PBEsol": 6.9, "RPBE": 7.1, "spread": 0.8}}, "in_r²SCAN": {"start's_distance_from_the_void_Å": 0.4, "at_the_start": {"neighbours": {"Si": {"count": 2, "shortest_Å": 2.56, "mean_Å": 2.61}, "Zr": {"count": 4, "shortest_Å": 2.9, "mean_Å": 2.98}}, "charge_e": -0.79, "volume_Å³": 27.2, "moment_μB": 0.0, "cell's_moment_μB": 0.5, "atoms_near": "Si -0.80 0.72 -2.32; Si -0.64 -0.89 2.43; Zr 1.95 -1.89 1.01; Zr 2.77 1.04 0.27; Zr -1.41 1.67 2.03; Zr -1.26 -2.49 -1.29; N -0.81 2.40 -1.75; N -2.13 -0.45 -2.20; Si -0.01 3.16 -0.34; N 2.91 -0.96 -0.86; N 0.68 -3.11 -0.35; N 2.50 -0.05 2.01; N 1.57 2.89 0.45; N -3.26 0.82 0.72; N -2.29 -2.50 0.64"}, "host_atoms_displaced_over_1_Å_at_the_start": {}, "rise_in_the_cell's_pressure_on_insertion_GPa": 1.12, "estimated_change_at_a_relaxed_volume_eV": {"solution_energy": -0.04, "barrier": -0.06}, "at_the_top": {"neighbours": {"Si": {"count": 1, "shortest_Å": 2.78, "mean_Å": 2.78}, "Zr": {"count": 6, "shortest_Å": 2.86, "mean_Å": 3.17}}, "charge_e": -0.74, "volume_Å³": 29.0, "moment_μB": 0.0, "cell's_moment_μB": 1.0}, "moving_most_across_the_top": "the guest", "at_the_end": {"neighbours": {"Zr": {"count": 6, "shortest_Å": 2.8, "mean_Å": 2.92}}, "charge_e": -1.23, "volume_Å³": 32.2, "moment_μB": 0.0}, "jump_Å": 2.35, "neighbours_left_behind": 4, "other_atoms_that_moved_over_1_Å": ["Si 2.9", "Zr 1.6", "N 1.3"], "band": [[0.0, 0.0], [0.1, 0.51], [0.1, 0.22], [0.3, 0.4], [1.0, 0.93], [1.7, 0.54], [1.9, 0.51], [2.1, 0.74], [2.2, 0.31], [2.3, -0.26], [2.4, -0.35]], "other_bands'_tops_eV": ["1.12 (unfinished)", "4.99 (unfinished)"], "moved_with_spin": false, "rise_in_the_cell's_pressure_from_start_to_top_GPa": 0.59}}, {"cell": 3, "took_the_site_of_a_host_atom": "N", "solution_energy_eV": {"r²SCAN": 0.46, "PBEsol": 0.23, "RPBE": 0.72}, "end_over_start_eV": {"PBEsol": 1.26, "RPBE": 1.03}, "log10_of_the_hop's_rate_per_s": {"100 °C": {"r²SCAN": -9.8, "PBEsol": -13.0, "RPBE": -7.7, "spread": 5.3}, "400 °C": {"r²SCAN": 0.6, "PBEsol": -1.2, "RPBE": 1.8, "spread": 3.0}}, "in_r²SCAN": {"start's_distance_from_the_void_Å": 2.0, "at_the_start": {"neighbours": {"Si": {"count": 2, "shortest_Å": 2.54, "mean_Å": 2.72}, "Zr": {"count": 4, "shortest_Å": 2.92, "mean_Å": 3.04}}, "charge_e": -0.88, "volume_Å³": 31.0, "moment_μB": 0.0, "cell's_moment_μB": 0.6}, "host_atoms_displaced_over_1_Å_at_the_start": {"N": 5, "Si": 1, "Zr": 1}, "rise_in_the_cell's_pressure_on_insertion_GPa": 1.38, "estimated_change_at_a_relaxed_volume_eV": {"solution_energy": -0.06, "barrier": -0.14}, "at_the_top": {"neighbours": {"Si": {"count": 1, "shortest_Å": 2.47, "mean_Å": 2.47}, "Zr": {"count": 4, "shortest_Å": 2.8, "mean_Å": 2.97}}, "charge_e": -0.97, "volume_Å³": 32.0, "moment_μB": 0.0, "cell's_moment_μB": 0.8, "atoms_near": "Si 0.44 1.17 -2.12; Zr -0.23 2.18 1.75; Zr 0.93 -2.63 0.73; Zr -0.34 -1.63 -2.39; N -2.80 1.24 0.41; N 1.18 -1.48 2.50; Zr 3.22 -0.13 -0.71; N 2.34 1.22 -2.12; Si -3.16 -0.22 1.19; N -0.44 -3.31 -1.04; N 2.68 -2.17 -0.58; N -2.27 -0.38 2.66"}, "moving_most_across_the_top": "N, 3.1 Å from the guest", "at_the_end": {"neighbours": {"Si": {"count": 1, "shortest_Å": 2.51, "mean_Å": 2.51}, "Zr": {"count": 4, "shortest_Å": 2.78, "mean_Å": 2.92}}, "charge_e": -0.95, "volume_Å³": 30.7, "moment_μB": 0.0, "cell's_moment_μB": 0.8}, "jump_Å": 2.45, "neighbours_left_behind": 4, "other_atoms_that_moved_over_1_Å": ["N 2.1", "N 1.9", "Si 1.8", "N 1.7", "N 1.4"], "band": [[0.0, 0.0], [0.2, 0.39], [0.4, 0.21], [0.5, 0.13], [1.3, 1.03], [2.1, 1.02], [2.2, 1.22], [2.4, 1.69], [2.5, 1.58], [2.5, 1.53], [2.5, 1.14]], "other_bands'_tops_eV": ["2.87 (unfinished)", "3.19 (unfinished)", "3.30 (unfinished)"], "proposed_paths_that_gave_no_band": 1, "moved_with_spin": false, "rise_in_the_cell's_pressure_from_start_to_top_GPa": 1.06}}, {"cell": 3, "took_the_site_of_a_host_atom": "Si", "solution_energy_eV": {"r²SCAN": -0.4, "PBEsol": -0.53, "RPBE": -0.1}, "barrier_eV": {"r²SCAN": 2.61, "PBEsol": 2.55, "RPBE": 2.18}, "top_over_the_element_eV": {"r²SCAN": 2.22, "PBEsol": 2.02, "RPBE": 2.08}, "end_over_start_eV": {"r²SCAN": 2.44, "PBEsol": 2.42, "RPBE": 2.03}, "log10_of_the_hop's_rate_per_s": {"100 °C": {"r²SCAN": -22.4, "PBEsol": -21.5, "RPBE": -16.6, "spread": 5.8}, "400 °C": {"r²SCAN": -6.4, "PBEsol": -5.9, "RPBE": -3.2, "spread": 3.2}}, "host_settled_in_another_run_by_eV": {"r²SCAN": 0.19}, "in_r²SCAN": {"start's_distance_from_the_void_Å": 2.1, "at_the_start": {"neighbours": {"Si": {"count": 1, "shortest_Å": 2.66, "mean_Å": 2.66}, "Zr": {"count": 6, "shortest_Å": 2.78, "mean_Å": 3.1}}, "charge_e": -0.98, "volume_Å³": 31.6, "moment_μB": 0.0, "atoms_near": "Si -1.69 -0.26 2.04; Zr -2.47 0.17 -1.25; Zr 2.82 -0.61 0.65; Zr -1.57 2.37 0.95; N 2.61 -0.58 -1.66; Zr -1.57 -2.74 0.14; N 2.39 1.12 1.83; N -0.24 -2.82 -1.59; Zr 0.68 0.88 3.08; Zr 1.84 -2.60 -1.25; Si 1.00 -3.02 1.35; N 0.01 2.75 2.17"}, "host_atoms_displaced_over_1_Å_at_the_start": {"N": 1, "Si": 1, "Zr": 2}, "rise_in_the_cell's_pressure_on_insertion_GPa": 1.37, "estimated_change_at_a_relaxed_volume_eV": {"solution_energy": -0.05, "barrier": -0.27}, "at_the_top": {"neighbours": {"Si": {"count": 2, "shortest_Å": 2.5, "mean_Å": 2.55}, "Zr": {"count": 5, "shortest_Å": 2.85, "mean_Å": 3.2}}, "charge_e": -0.76, "volume_Å³": 29.2, "moment_μB": 0.0, "atoms_near": "Si -1.33 -2.11 0.14; Si -0.99 -0.77 2.28; Zr 0.10 -0.66 -2.77; N 2.60 0.50 1.38; N 0.43 2.95 0.29; Zr -1.20 2.36 1.60; Zr 1.13 2.46 -1.53; N 2.59 -0.53 -2.04; Zr 2.17 -1.35 2.20; N 0.40 -1.02 3.27; Si -3.15 1.50 -0.07; Zr 2.13 2.43 1.56"}, "moving_most_across_the_top": "the guest", "at_the_end": {"neighbours": {"Si": {"count": 2, "shortest_Å": 2.61, "mean_Å": 2.62}, "Zr": {"count": 7, "shortest_Å": 2.85, "mean_Å": 3.14}}, "charge_e": -0.88, "volume_Å³": 28.1, "moment_μB": 0.0}, "jump_Å": 3.28, "neighbours_left_behind": 4, "other_atoms_that_moved_over_1_Å": ["Zr 1.6", "N 1.0"], "band": [[0.0, 0.0], [0.1, 0.29], [0.1, 0.8], [0.1, 0.48], [0.2, 0.68], [1.0, 1.91], [1.6, 2.19], [2.1, 2.26], [2.8, 2.61], [3.2, 2.47], [3.3, 2.38]], "other_bands'_tops_eV": ["2.61", "3.54 (unfinished)", "3.76 (unfinished)", "3.08 (unfinished)"], "moved_with_spin": false, "rise_in_the_cell's_pressure_from_start_to_top_GPa": 1.76}}], "run_times": ["a search for paths on the learned potential PET-MAD-S 1.6 (113 atoms): 3,694 s on 16 vCPUs (AMD EPYC).", "r²SCAN relaxations and elastic bands in our DFT code, for a guest in a void, 13 runs (113 atoms): 33 to 128 s each on one H100.", "searches for saddles and their ends with a learned potential, and not DFT, 6 runs (113 atoms): 17 to 88 s each on one shared H100.", "searches for lower electronic states, and single points in r²SCAN, PBEsol and RPBE, in our DFT code, 6 runs (113 atoms): 82 to 134 s each on one H100.", "a search for paths on the learned potential PET-MAD-S 1.6 (113 atoms): 1,374 s on 4 vCPUs (Intel Xeon).", "r²SCAN relaxation of an element's crystal in our DFT code (2 atoms): 18 s on 8 vCPUs (AMD EPYC).", "PBEsol relaxation of an element's crystal in our DFT code (2 atoms): 12 s on 8 vCPUs (AMD EPYC).", "RPBE relaxation of an element's crystal in our DFT code (2 atoms): 16 s on 8 vCPUs (AMD EPYC).", "searches for lower electronic states, and single points in r²SCAN, PBEsol and RPBE, in our DFT code, 3 runs (112 atoms): 25 to 44 s each on one H200."]}